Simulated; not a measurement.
{"formula": "Ag2MgSnTe4", "space_group": "I-4", "property": "lattice thermal conductivity", "of": {"temperature_K": 600}, "method": {"name": "the phonons' Boltzmann equation with three-phonon, four-phonon and isotope scattering, and wave-like tunnelling between branches, on forces from r²SCAN+rVV10", "program": "The DFT code, phono3py 4.13 and FourPhonon 1.3, with our own scripts for the force constants", "known_error": "In our tests near 300 K, some in PBEsol, crystals that were too anharmonic for this method or had imaginary modes came out at 0.3 to 4 times the measured value."}, "notes": ["The crystal is taken as perfectly ordered, and any mixing of its elements on one kind of site, as in a solid solution, would usually lower the conductivity, and greatly if their masses differ widely.", "An element's sites are numbered in the order in which the structure lists them.", "Wavevectors q are in the reciprocal axes of the conventional cell.", "The values leave out spin–orbit coupling.", "The remaining notes are on the crystal's structure and ground state.", "r²SCAN+rVV10 puts Cu's and Ag's filled d levels too high, so such a compound's gap is typically 0.6 to 1.1 eV too narrow, and can close.", "With spin–orbit coupling a gap in r²SCAN+rVV10 is usually too narrow, so it needn't be nearer the real one than the gap without."], "caution": "Some of these results are doubtful; see the notes after them.", "values": {"conductivity_W_per_m_K": null}, "structure": {"cell": {"a": 6.453, "c": 12.691}, "sites": [["Ag", "2a", 0, 0, 0], ["Ag", "2c", 0, 0.5, 0.25], ["Mg", "2b", 0, 0, 0.5], ["Sn", "2d", 0, 0.5, 0.75], ["Te", "8g", 0.2481, 0.2499, 0.8759]], "relaxed_in": "r²SCAN+rVV10", "starting_structure": "a calculated one from the Alexandria database"}, "ground_state": {"method": "r²SCAN+rVV10", "program": "dft", "energy_above_hull_meV_per_atom": 35, "magnetic_order": "none"}, "notes_on_the_results": {"notes": ["The conductivity isn't settled, since in displacements as large as thermal motion's at 600 K the cubic forces are 33.2% of the harmonic ones, and we trust force constants of the lattice at rest only up to 30%. The fitted force constants give no imaginary phonon.", "Its phonons' widths are on average 12.6% of their frequencies, where we trust this perturbation theory only up to 8%. Without four-phonon scattering, whose calculated rates are unsure once they are so high, the mean width would be 6.7%. The solution itself came to 0.50 W/(m K), as a mean over directions. That and the figures below may be far off, and count as no values. In our tests, crystals that were too anharmonic mostly came out at 0.4 to 0.9 times their measured conductivities, but CuI at 4 times. The force constants were fitted to the forces in 178 randomly displaced supercells, with Born charges found by perturbation theory with r²SCAN.", "By direction, the solution came to 0.51 W/(m K) in the plane of a and b, and 0.49 along c.", "The heat capacity is 1.24 MJ/(m³ K). In displacements as large as classical thermal motion's, the cubic forces are 33% of the harmonic ones. The strongest bonds set that figure, which says little of a loosely held atom. Over all the modes, most of which carry little heat, the phonons' widths are on average 12.6% of their frequencies, and would be 6.7% without four-phonon scattering. Four-phonon collisions make 45% of the scattering of those that carry the heat.", "Half of the heat is carried by phonons below 16 cm⁻¹, and nine tenths below 61, in a spectrum that reaches 261 and whose widest gap runs from 189 to 242. Half is carried by free paths of over 23 nm, in modes that hold 0.35% of the heat capacity. Half is carried by phonons that are faster than 1.5 km/s, and half by those that live longer than 15 ps. These medians follow whichever modes still carry the heat, so more scattering can raise them.", "By frequency, in steps of 10 cm⁻¹ from zero, the shares of the heat are 25, 36, 11, 9, 6, 3, 4 and 3%, with 3% above 80. By branch, counted from the lowest at each wavevector, the first 6 carry 34, 28, 9, 3, 7 and 3%, and the other 18 together 15%.", "These are the 8 modes with the largest shares of the heat on this mesh of 1,210 wavevectors, each with its number of equivalent wavevectors, its frequency, speed and lifetime, and their joint share: branch 1 at q = (1/11, 0, 0), ×4, 8 cm⁻¹, 1.7 km/s, 100 ps, 7.0%; branch 2 at q = (1/11, 0, 0), ×4, 8 cm⁻¹, 1.7 km/s, 89 ps, 5.9%; branch 1 at q = (1/11, 0, 1/5), ×8, 8 cm⁻¹, 1.1 km/s, 81 ps, 4.5%; branch 2 at q = (1/11, 0, 1/5), ×8, 13 cm⁻¹, 1.7 km/s, 30 ps, 4.0%; branch 3 at q = (0, 0, 1/5), ×2, 16 cm⁻¹, 3.0 km/s, 31 ps, 3.9%; branch 2 at q = (1/11, 1/11, 0), ×4, 12 cm⁻¹, 1.7 km/s, 42 ps, 2.6%; branch 2 at q = (0, 0, 1/5), ×2, 9 cm⁻¹, 1.6 km/s, 65 ps, 2.5%; branch 1 at q = (0, 0, 1/5), ×2, 9 cm⁻¹, 1.6 km/s, 65 ps, 2.5%. The modes nearest Γ also stand for the longer waves that the mesh misses, so their shares, and those of the lowest frequencies, depend on the mesh. The four-phonon rates are sampled at random, so the lifetime and share of a mode that is scattered mostly that way can be far off.", "It would be 80% higher without four-phonon scattering, the same with one isotope of each element, and the same by relaxation times, which treat every collision as resisting the flow. Tunnelling between modes gives 24% of it, or 0.12 W/(m K), which is left out of the shares of the heat above. Our own correction for the longest sound waves, which phono3py's mesh samples poorly, gives 13% of the conductivity. In grains of 100 nm, whose walls scatter every phonon, it is 0.39 W/(m K), or 78% as much. Of the heat in those grains, tunnelling aside, half is carried below 21 cm⁻¹ and nine tenths below 67, and the lowest three branches carry 61%. With the bulk crystal's tunnelling, the conductivity within such a grain is 0.40 W/(m K) along a, 0.40 along b and 0.37 along c. Tunnelling isn't calculated again for the mean values without four-phonon scattering, with one isotope of each element and in grains, but is held at 0.12 W/(m K).", "By the fitted force constants, the lowest optical mode at Γ is 24 cm⁻¹, moving the atoms mostly perpendicular to c, with 52% of its kinetic energy on Ag (28% on Ag2 and 25% on Ag1) and 44% on Te; and the lowest mode of the waves that double the cell, at q = (1/2, 1/2, 0), is 22 cm⁻¹, with 49% of its kinetic energy on Ag (36% on Ag1 and 13% on Ag2) and 48% on Te. Under 40 cm⁻¹ the fit can be off by tens of cm⁻¹, and can hide a weak instability.", "At 600 K its phonons are strongly damped. Heat then also shifts their frequencies, which is left out, and can change the value by a third or more.", "A separate calculation of its harmonic spectrum, by frozen waves, found no imaginary mode at its own wavevectors."]}, "run_times": {"this_property": ["Drawing of randomly displaced supercells: 2 s on 4 vCPUs (AMD EPYC).", "r²SCAN+rVV10 single point, 162 runs: from 10 s (32 atoms, 2×2×2 k-mesh) to 36 s (40 atoms, 16 k-points) on 16 vCPUs (AMD EPYC), summing to 43 min.", "r²SCAN+rVV10 single point, 20 runs (24 atoms, 9 k-points): 22 to 30 s each on 4 vCPUs (AMD EPYC), summing to 9.1 min.", "r²SCAN DFPT permittivity and Born charges with their ground state (8 atoms, 128 k-points, further k-points of its own for the field's response): 57 s on 16 vCPUs (AMD EPYC).", "phono3py and FourPhonon, phonon Boltzmann transport with three-phonon scattering and randomly sampled four-phonon processes, after a fit of force constants to given forces (8 atoms, 1,210 three-phonon q-points): 2.3 min on 16 vCPUs (Intel Xeon).", "Together these used 13 vCPU-hours."]}}